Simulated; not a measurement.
{"material": "amorphous SiO₂/largely crystalline HfO₂ with an oxide layer of 75% Mg and 25% Ge", "family": "dipole layers between amorphous silica and largely crystalline hafnia", "design": {"dopant": "Ge", "codopant": "Mg", "share": 75}, "added_cations_1e14_per_cm2": {"Ge": 1.81, "Mg": 5.44}, "method": "Learned potentials made this structure. NEP89 quenched the two films, and PET-MAD relaxed them, and then, with every mass set to 25 u, melted the middle of the stack at 5000 K, held it at 3200 K for 4.5 ps, cooled it to 1400 K in 9 ps and then to 100 K, and relaxed it. r²SCAN at 500 eV (PAW, Γ point, dipole correction) then relaxed it for up to 12 steps, towards 0.12 eV/Å. Atoms tagged 0 stayed where the potentials put them, and those tagged 2 moved as one body. The undoped stacks' and crystalline oxides' values were calculated beforehand in the DFT code, with the same PAW files. A threshold shift is the vacuum step of a blank, which is the same stack with a layer of HfO₂, less this stack's.", "check_against_measurements": "This method missed its check: for six elements, differences between mean shifts were 0.32 V off, where 0.25 was allowed and predicting no change gives 0.44. That supports a large change's direction, and not its size. The other quantities are unchecked. No measured shift was compared for Ge.", "limits": "There is no silicon channel, gate metal or fixed charge, and the layer was put at the interface by hand. The potentials have no explicit long-range electrostatics. PET-MAD's energies favour large dipoles more than r²SCAN's do, so it probably exaggerates differences between layers. The slab's free faces can set its gap. The melt's height is fixed by an assumed volume for each oxide, which the added thickness mostly repeats.", "note": "This is one small glass. Its step scatters from glass to glass by 0.6 to 1.2 V, depending on the layer, so only the mean of many is a prediction. A state's shares are as the DFT code divides it among the atoms, and another division would give other shares.", "zero_of_the_shifts": "The blank only adds HfO₂ to HfO₂, which should shift nothing, yet its vacuum step lies 0.26 ± 0.05 V from that of the stack with no layer, for an unknown cause. So the zero of these shifts is unsure by about that much, and those from the blank were mostly more negative than the measured ones.", "threshold_shift_of_all_cells_V": {"mean": -0.305, "standard_error": 0.086, "cells": 127, "mean_from_the_stack_with_no_layer": -0.042}, "r2SCAN": {"vacuum_step_hafnia_less_silica_eV": 0.383, "slab_gap_eV": 3.643, "highest_filled_state_shares": {"Si": 0.0, "O": 0.95, "Hf": 0.05, "Mg": 0.0, "Ge": 0.0}, "lowest_empty_state_shares": {"Si": 0.17, "O": 0.64, "Hf": 0.01, "Mg": 0.17, "Ge": 0.02}, "threshold_shift_V": -1.756, "largest_force_left_eV_per_angstrom": 0.547, "dopants": {"Ge": {"effective_coordination_number": 3.98, "oxygen_bond_angstrom": 1.755, "share_of_its_oxygens_on_Si": 0.43, "share_of_its_oxygens_on_Hf": 0.29}, "Mg": {"effective_coordination_number": 4.03, "oxygen_bond_angstrom": 2.044, "share_of_its_oxygens_on_Si": 0.64, "share_of_its_oxygens_on_Hf": 0.45}}, "Si_O_Si_bridges": 41, "oxygens_on_one_Si": 14, "O_O_bonds": 0}, "structure_from_the_learned_potentials": {"cell_angstrom": [10.5, 10.5, 28.0], "elements": "Si Si Si O Si O Si O O O O Si Si Si Si O O Si O Si Si O O Si O Si O O Si O O Si O Si O Si Si O Si Si Si O O O O O O O O Si O O O O Si O O O O O O O O O O O O O O O O O O Hf Hf O O O O O O O O O Hf O O O O O O O O Hf O O O Hf O Hf O O Hf O Hf Hf Hf O O O Hf O O Hf Hf O O Hf O O Hf Hf O O O Hf Hf O O Hf Hf O Hf O O O O Hf Hf O O Hf O O O O Mg Mg O O Mg O O Ge Mg O Ge O O Mg Mg O", "tags": "101111000111011101011101101001101000010001110000010101001001000001010111211112112111222122212111221211221122222222112222112121111211212112121221111111111111111111", "positions_angstrom": [[2.772, 6.503, 12.608], [4.583, 10.281, 6.065], [4.562, 6.184, 10.394], [8.969, 2.42, 12.173], [2.443, 9.776, 15.069], [8.31, 3.931, 10.021], [7.96, 3.932, 8.451], [3.571, 0.845, 5.307], [2.392, 4.998, 7.569], [0.406, 3.361, 10.611], [5.759, 6.925, 9.6], [6.86, 5.354, 13.765], [2.43, 1.911, 5.824], [1.74, 3.679, 11.551], [4.527, 3.14, 10.352], [2.62, 0.737, 9.622], [4.439, 0.126, 7.668], [9.332, 3.641, 11.253], [9.932, 1.533, 7.323], [8.965, 6.611, 12.062], [0.609, 8.608, 13.073], [4.239, 6.701, 11.898], [4.771, 2.489, 8.846], [2.467, 2.1, 14.105], [5.05, 4.648, 10.367], [3.667, 1.329, 8.47], [3.172, 6.443, 9.623], [2.744, 3.464, 5.396], [8.448, 7.494, 6.622], [1.883, 7.858, 12.282], [1.648, 2.686, 12.809], [3.612, 7.319, 6.352], [1.982, 5.207, 12.029], [7.721, 10.218, 5.884], [0.664, 5.128, 5.703], [2.115, 6.365, 8.401], [6.062, 6.389, 8.091], [2.077, 10.324, 16.575], [2.249, 4.91, 5.944], [8.604, 1.15, 8.177], [9.87, 1.815, 5.72], [2.916, 3.269, 10.532], [0.612, 8.89, 9.56], [9.145, 7.28, 10.576], [9.361, 3.34, 5.382], [0.924, 1.578, 5.255], [7.606, 2.42, 7.992], [9.434, 7.773, 7.9], [8.337, 8.736, 5.581], [10.197, 7.63, 9.322], [4.711, 6.505, 7.23], [5.157, 2.187, 11.505], [7.852, 10.403, 7.496], [6.552, 1.645, 14.062], [9.651, 4.77, 6.126], [9.295, 4.494, 7.698], [0.663, 6.315, 9.085], [6.132, 10.405, 5.538], [3.072, 6.178, 5.296], [7.452, 6.552, 12.743], [4.128, 8.732, 5.766], [7.008, 7.414, 7.316], [8.808, 6.131, 5.791], [6.715, 4.896, 8.08], [2.352, 7.602, 7.362], [2.542, 0.493, 13.964], [8.712, 0.802, 5.14], [3.717, 8.901, 14.948], [2.51, 1.845, 7.451], [9.339, 0.992, 9.607], [9.814, 7.59, 13.117], [9.529, 5.091, 11.99], [8.724, 1.735, 22.786], [3.006, 7.088, 18.709], [8.747, 0.032, 18.687], [3.372, 4.477, 16.828], [1.048, 8.924, 14.603], [8.694, 3.486, 20.832], [4.804, 10.353, 17.339], [7.532, 1.812, 18.809], [1.04, 8.721, 22.86], [4.534, 8.618, 19.194], [7.919, 4.289, 17.17], [0.422, 9.931, 12.162], [4.849, 5.224, 21.316], [8.728, 8.728, 22.796], [8.691, 10.475, 20.84], [2.215, 1.783, 18.39], [5.968, 3.477, 21.02], [3.478, 1.728, 22.798], [8.697, 6.986, 20.831], [4.622, 1.717, 19.193], [0.724, 6.98, 21.031], [3.178, 3.706, 18.726], [8.162, 4.683, 14.35], [9.535, 5.346, 19.186], [3.48, 8.719, 22.786], [7.438, 6.977, 22.413], [4.401, 6.941, 17.043], [10.104, 5.232, 21.318], [9.306, 2.114, 15.277], [8.596, 10.204, 13.978], [7.433, 3.481, 22.412], [3.445, 6.957, 20.838], [8.659, 7.139, 18.588], [3.27, 10.446, 18.671], [10.104, 8.727, 21.329], [3.439, 10.48, 20.842], [3.44, 3.468, 20.833], [3.478, 5.215, 22.792], [10.105, 1.729, 21.325], [1.038, 1.73, 22.855], [1.035, 5.23, 22.85], [7.436, 10.479, 22.42], [5.838, 8.496, 17.471], [9.329, 7.658, 16.795], [0.716, 3.479, 21.034], [2.189, 10.475, 22.43], [6.289, 8.725, 22.844], [0.718, 10.477, 21.046], [8.919, 3.452, 18.743], [5.662, 5.15, 17.126], [6.283, 5.228, 22.842], [1.685, 2.426, 15.458], [8.725, 5.236, 22.783], [2.155, 5.678, 15.842], [5.95, 1.533, 17.637], [6.037, 4.289, 12.869], [5.536, 3.171, 16.787], [2.188, 6.971, 22.423], [0.755, 1.568, 17.033], [1.693, 7.078, 17.08], [4.848, 1.729, 21.322], [9.852, 8.757, 19.212], [6.286, 1.734, 22.845], [2.13, 5.269, 19.12], [7.371, 9.053, 18.604], [4.856, 8.723, 21.32], [9.383, 4.07, 15.701], [5.964, 10.478, 21.036], [10.02, 1.679, 19.196], [2.188, 3.475, 22.421], [5.97, 6.974, 21.022], [4.819, 4.963, 19.04], [3.956, 2.763, 14.029], [0.46, 5.104, 15.161], [9.31, 0.554, 12.204], [0.543, 8.702, 17.397], [2.044, 8.87, 18.832], [7.39, 0.503, 16.513], [0.712, 1.662, 9.134], [6.806, 6.622, 17.985], [3.102, 6.342, 14.174], [7.967, 1.023, 14.937], [1.797, 9.724, 10.703], [5.898, 5.769, 15.014], [5.486, 2.676, 13.188], [10.435, 3.403, 17.389], [10.037, 10.474, 17.153], [8.408, 8.539, 15.257], [4.857, 7.444, 14.939], [6.505, 8.365, 15.633]]}, "structure_after_r2SCAN": {"cell_angstrom": [10.5, 10.5, 28.0], "elements": "Si Si Si O Si O Si O O O O Si Si Si Si O O Si O Si Si O O Si O Si O O Si O O Si O Si O Si Si O Si Si Si O O O O O O O O Si O O O O Si O O O O O O O O O O O O O O O O O O Hf Hf O O O O O O O O O Hf O O O O O O O O Hf O O O Hf O Hf O O Hf O Hf Hf Hf O O O Hf O O Hf Hf O O Hf O O Hf Hf O O O Hf Hf O O Hf Hf O Hf O O O O Hf Hf O O Hf O O O O Mg Mg O O Mg O O Ge Mg O Ge O O Mg Mg O", "tags": "101111000111011101011101101001101000010001110000010101001001000001010111211112112111222122212111221211221122222222112222112121111211212112121221111111111111111111", "positions_angstrom": [[2.784, 6.64, 12.583], [4.583, 10.281, 6.065], [4.578, 6.251, 10.396], [9.052, 2.565, 12.081], [2.644, 10.137, 14.724], [8.296, 3.994, 10.0], [7.96, 3.932, 8.451], [3.571, 0.845, 5.307], [2.392, 4.998, 7.569], [0.428, 3.534, 10.496], [5.776, 6.968, 9.58], [6.995, 5.7, 13.529], [2.43, 1.911, 5.824], [1.758, 3.868, 11.424], [4.566, 3.188, 10.331], [2.672, 0.716, 9.622], [4.439, 0.126, 7.668], [9.388, 3.806, 11.181], [9.932, 1.533, 7.323], [9.034, 6.823, 11.954], [0.664, 8.838, 12.956], [4.264, 6.845, 11.867], [4.771, 2.489, 8.846], [2.65, 2.484, 13.892], [5.055, 4.712, 10.404], [3.667, 1.329, 8.47], [3.207, 6.479, 9.58], [2.744, 3.464, 5.396], [8.448, 7.494, 6.622], [1.904, 7.999, 12.185], [1.614, 3.005, 12.752], [3.612, 7.319, 6.352], [2.04, 5.404, 11.84], [7.721, 10.218, 5.884], [0.664, 5.128, 5.703], [2.115, 6.365, 8.401], [6.062, 6.389, 8.091], [2.447, 10.74, 16.234], [2.249, 4.91, 5.944], [8.604, 1.15, 8.177], [9.87, 1.815, 5.72], [2.954, 3.294, 10.503], [0.725, 9.067, 9.333], [9.288, 7.567, 10.531], [9.361, 3.34, 5.382], [0.924, 1.578, 5.255], [7.606, 2.42, 7.992], [9.434, 7.773, 7.9], [8.337, 8.736, 5.581], [10.292, 7.787, 9.255], [4.711, 6.505, 7.23], [5.353, 2.288, 11.409], [7.852, 10.403, 7.496], [6.576, 1.632, 13.956], [9.651, 4.77, 6.126], [9.295, 4.494, 7.698], [0.684, 6.411, 9.105], [6.132, 10.405, 5.538], [3.072, 6.178, 5.296], [7.439, 6.82, 12.361], [4.128, 8.732, 5.766], [7.008, 7.414, 7.316], [8.808, 6.131, 5.791], [6.715, 4.896, 8.08], [2.352, 7.602, 7.362], [2.681, 0.89, 13.676], [8.712, 0.802, 5.14], [3.835, 9.209, 14.379], [2.51, 1.845, 7.451], [9.316, 0.965, 9.621], [9.847, 7.813, 13.065], [9.57, 5.291, 11.849], [9.11, 2.128, 22.352], [3.324, 7.484, 18.285], [9.059, 0.358, 18.234], [3.888, 4.724, 16.43], [1.178, 9.313, 14.412], [9.08, 3.879, 20.397], [5.153, 10.726, 16.899], [7.913, 2.185, 18.356], [1.426, 9.114, 22.425], [4.877, 9.028, 18.772], [8.244, 4.678, 16.852], [0.496, 10.064, 11.922], [5.235, 5.617, 20.881], [9.114, 9.121, 22.361], [9.078, 10.868, 20.405], [2.588, 2.133, 18.13], [6.355, 3.87, 20.585], [3.865, 2.121, 22.363], [9.083, 7.379, 20.396], [5.032, 2.165, 18.728], [1.11, 7.373, 20.596], [3.599, 4.019, 18.336], [8.399, 5.622, 14.31], [9.931, 5.73, 18.777], [3.866, 9.112, 22.352], [7.824, 7.37, 21.978], [4.701, 7.361, 16.726], [10.49, 5.625, 20.883], [9.292, 2.457, 14.894], [8.764, 10.363, 13.645], [7.819, 3.874, 21.978], [3.831, 7.35, 20.403], [8.969, 7.492, 18.187], [3.648, 10.78, 18.248], [10.49, 9.12, 20.894], [3.825, 10.874, 20.407], [3.826, 3.861, 20.398], [3.864, 5.608, 22.358], [10.491, 2.122, 20.89], [1.424, 2.123, 22.42], [1.421, 5.622, 22.415], [7.822, 10.872, 21.986], [6.209, 8.869, 17.067], [9.599, 8.009, 16.391], [1.103, 3.872, 20.599], [2.575, 10.868, 21.995], [6.675, 9.118, 22.409], [1.104, 10.87, 20.612], [9.287, 3.851, 18.334], [5.98, 5.469, 16.714], [6.67, 5.621, 22.407], [2.04, 2.896, 15.306], [9.111, 5.629, 22.348], [2.196, 5.673, 15.804], [6.326, 1.9, 17.198], [6.585, 4.322, 12.76], [6.099, 3.491, 16.203], [2.574, 7.364, 21.988], [1.1, 1.926, 16.839], [1.96, 7.387, 16.68], [5.234, 2.122, 20.887], [10.214, 9.119, 18.764], [6.672, 2.127, 22.41], [2.459, 5.584, 18.488], [7.712, 9.344, 18.309], [5.242, 9.116, 20.885], [9.565, 4.376, 15.283], [6.35, 10.871, 20.601], [10.406, 2.054, 18.727], [2.574, 3.868, 21.986], [6.356, 7.366, 20.587], [5.205, 5.302, 18.644], [4.108, 3.172, 13.655], [0.653, 5.348, 14.69], [9.359, 0.679, 11.85], [0.811, 9.015, 16.945], [2.379, 9.251, 18.383], [7.743, 0.596, 16.275], [0.741, 1.412, 9.112], [7.13, 6.977, 17.528], [3.095, 6.471, 14.139], [8.159, 1.149, 14.642], [1.963, 9.64, 10.643], [5.861, 6.031, 14.617], [5.717, 2.839, 13.064], [10.773, 3.834, 16.926], [10.39, 10.852, 16.736], [8.591, 8.569, 14.783], [4.892, 7.718, 14.683], [6.69, 8.594, 15.186]]}, "run_times": ["melt and quench of 2 cells with the learned potential PET-MAD, 64 runs (162 atoms): 1,965 to 5,062 s each on 4 vCPUs (AMD EPYC, Intel Xeon).", "r²SCAN relaxation, 128 runs (162 atoms): 95 to 1,274 s each on 16 vCPUs (AMD EPYC, Intel Xeon).", "HSE06 single point, 3 runs (162 atoms): 422 to 584 s each on 16 vCPUs (AMD EPYC)."]}